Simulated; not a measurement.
{"formula": "In2TeSe", "space_group": "P-6m2", "property": "shifts of the vibrations at Γ with pressure", "method": {"name": "harmonic modes at Γ, from force constants by displacements in r²SCAN+rVV10, in cells with 2% less and more volume, with the shape and atoms relaxed", "program": "The DFT code, with our own scripts for the modes and their slopes", "known_error": "In our tests on 14 insulators without moments, half of 62 measured slopes, all under 10 cm⁻¹ per GPa, were met within 0.4, and nine in ten within 1.1."}, "notes": ["A Grüneisen parameter is −d ln ν/d ln V, and a slope is that times the frequency over the bulk modulus, both at zero pressure and 0 K.", "Under 50 cm⁻¹ neither a Grüneisen parameter nor a slope counts as a value, since a small error in the forces can change them much.", "In our tests, two codes' Grüneisen parameters differed by up to 0.15 for lines above 170 cm⁻¹, and mostly by up to 0.4 for those from 90 to 150, and none under 90 was compared. For a line near 90 cm⁻¹ that pressure softens fast, they were −5.9 and −4.4.", "Polar modes are taken at their transverse frequencies.", "The values leave out spin–orbit coupling."], "caution": "Some of these results are doubtful; see the notes after them.", "values": {"highest_mode_slope_cm-1_per_GPa": 4.9, "highest_mode_gruneisen_parameter": 0.53, "least_gruneisen_parameter_of_modes_from_50_cm-1": 0.4, "modes": [{"frequency_cm-1": 18, "symmetry": "E′", "allowed_in": "Raman and infrared", "gruneisen_parameter": null, "slope_cm-1_per_GPa": null, "kinetic_energy_and_motion": "In 55%, Te 23%, Se 22%"}, {"frequency_cm-1": 30, "symmetry": "A2″", "allowed_in": "infrared", "gruneisen_parameter": null, "slope_cm-1_per_GPa": null, "kinetic_energy_and_motion": "In 56%, Te 23%, Se 21%"}, {"frequency_cm-1": 33, "symmetry": "E″", "allowed_in": "Raman", "gruneisen_parameter": null, "slope_cm-1_per_GPa": null, "kinetic_energy_and_motion": "In 50%, Te 47%"}, {"frequency_cm-1": 38, "symmetry": "E″", "allowed_in": "Raman", "gruneisen_parameter": null, "slope_cm-1_per_GPa": null, "kinetic_energy_and_motion": "In 62%, Se 33%"}, {"frequency_cm-1": 91, "symmetry": "A1′", "allowed_in": "Raman", "gruneisen_parameter": 0.8, "slope_cm-1_per_GPa": 3.3, "kinetic_energy_and_motion": "Te 81%, In 17%"}, {"frequency_cm-1": 107, "symmetry": "A1′", "allowed_in": "Raman", "gruneisen_parameter": 1.2, "slope_cm-1_per_GPa": 5.6, "kinetic_energy_and_motion": "Se 71%, In 26%"}, {"frequency_cm-1": 145, "symmetry": "E″", "allowed_in": "Raman", "gruneisen_parameter": 0.5, "slope_cm-1_per_GPa": 2.9, "kinetic_energy_and_motion": "In 51%, Te 49%; stretches In–Te"}, {"frequency_cm-1": 149, "symmetry": "E′", "allowed_in": "Raman and infrared", "gruneisen_parameter": 0.5, "slope_cm-1_per_GPa": 3.0, "kinetic_energy_and_motion": "In 52%, Te 48%; stretches In–Te"}, {"frequency_cm-1": 164, "symmetry": "E″", "allowed_in": "Raman", "gruneisen_parameter": 0.8, "slope_cm-1_per_GPa": 5.5, "kinetic_energy_and_motion": "Se 63%, In 37%; stretches In–Se"}, {"frequency_cm-1": 168, "symmetry": "E′", "allowed_in": "Raman and infrared", "gruneisen_parameter": 0.8, "slope_cm-1_per_GPa": 5.5, "kinetic_energy_and_motion": "Se 60%, In 40%; stretches In–Se"}, {"frequency_cm-1": 169, "symmetry": "A2″", "allowed_in": "infrared", "gruneisen_parameter": 0.4, "slope_cm-1_per_GPa": 2.6, "kinetic_energy_and_motion": "In 51%, Te 42%; stretches In–Te"}, {"frequency_cm-1": 179, "symmetry": "A2″", "allowed_in": "infrared", "gruneisen_parameter": 0.53, "slope_cm-1_per_GPa": 4.1, "kinetic_energy_and_motion": "Se 53%, In 41%; stretches In–Se"}, {"frequency_cm-1": 213, "symmetry": "A1′", "allowed_in": "Raman", "gruneisen_parameter": 0.56, "slope_cm-1_per_GPa": 5.1, "kinetic_energy_and_motion": "In 74%, Se 26%; stretches In–Se"}, {"frequency_cm-1": 215, "symmetry": "A1′", "allowed_in": "Raman", "gruneisen_parameter": 0.53, "slope_cm-1_per_GPa": 4.9, "kinetic_energy_and_motion": "In 84%, Te 16%; stretches In–Te"}], "bulk_modulus_GPa": 23, "percent_change_of_axes_for_1_percent_of_volume": {"a": 0.19, "c": 0.62}}, "structure": {"cell": {"a": 4.169, "c": 17.249}, "sites": [["In", "2g", 0, 0, 0.0803], ["In", "2h", "1/3", "2/3", 0.419], ["Te", "2i", "2/3", "1/3", 0.1647], ["Se", "2g", 0, 0, 0.3504]], "relaxed_in": "r²SCAN+rVV10", "starting_structure": "a calculated one, made by putting other elements into a structure from the Materials Project or the Crystallography Open Database and relaxing it with the learned potential PET-OMat"}, "ground_state": {"method": "r²SCAN+rVV10", "program": "dft", "energy_above_hull_meV_per_atom": 19, "magnetic_order": "none"}, "notes_on_the_results": {"notes": ["The lowest frequency is too near zero to tell whether the crystal would distort, since for such a vibration a real one under 20 cm⁻¹ can't be told from an imaginary one.", "A separate calculation of its harmonic spectrum, by frozen waves, found no imaginary mode at its own wavevectors.", "The remaining notes are on the crystal's structure and ground state.", "In r²SCAN+rVV10, a gap as narrow as this crystal's is often half the real one, or less."]}, "run_times": {"this_property": ["r²SCAN+rVV10 relaxation in a fixed cell, 7 runs (8 atoms, 243 k-points): from 8 s (1 step) to 18 s (5 steps) on 16 vCPUs (AMD EPYC), summing to 88 s.", "r²SCAN+rVV10 finite-difference Γ-point phonons with their ground state, 4 runs (8 atoms): from 76 s (243 k-points) to 3.6 min (784 k-points) on 16 vCPUs, summing to 9.9 min.", "Together these used 3.0 vCPU-hours."]}}